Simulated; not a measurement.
{"formula": "In(OH)3", "space_group": "R-3", "property": "relaxed structure and ground state", "method": {"name": "rev-vdW-DF2", "program": "VASP 6.6.1", "in_general": "The crystal is relaxed with density functional theory in VASP, a plane-wave PAW code, using rev-vdW-DF2, a nonlocal van der Waals functional, with spin. DFT starts from a learned potential's guess (PET-MAD or PET-OMat) where that lies near the starting structure, and from the starting structure too where the guess goes far. A few collinear magnetic orders are tried wherever a moment survives, and the relaxation keeps the starting symmetry unless such an order lowers it. All this is at 0 K, for perfectly ordered crystals, without zero-point energy, spin–orbit coupling or a Hubbard U. VASP gives the energies, forces and stresses, and our own optimiser moves the atoms and the cell, with the stress corrected for the finite cutoff.", "caveats": ["The real crystal is cubic, with each H in one of two places at random. This is an ordered model of it."]}, "structure": {"cell": {"a": 11.349, "c": 6.874}, "sites": [["In", "3a", 0, 0, 0], ["In", "9e", 0.5, 0, 0], ["O", "18f", 0.0053, 0.1637, 0.1745], ["O", "18f", 0.0543, 0.2735, 0.6068], ["H", "18f", 0.0256, 0.5997, 0.6474], ["H", "18f", 0.0763, 0.881, 0.7371]], "relaxed_in": "rev-vdW-DF2", "starting_structure": "a calculated one from the Materials Project", "before_relaxation": {"space_group": "R-3", "cell": {"a": 11.299, "c": 6.842}, "sites": [["In", "3a", 0, 0, 0], ["In", "9e", 0.5, 0, 0], ["O", "18f", 0.0059, 0.1628, 0.1761], ["O", "18f", 0.0541, 0.2744, 0.6059], ["H", "18f", 0.0256, 0.6002, 0.6485], ["H", "18f", 0.0758, 0.8808, 0.7379]]}}, "values": {"volume_Å3_per_atom": 9.13, "density_g_per_cm3": 4.31, "formation_energy_eV_per_atom": -1.304, "band_gap_eV": 2.8, "least_direct_gap_eV": 2.9, "magnetic_order": "none"}, "notes_on_the_results": {"notes": ["Relaxed In(OH)₃: space group R-3, 28 atoms in the primitive cell, 9.13 Å³ per atom, 4.31 g/cm³", "Neighbours: In1 has 6 O at 2.19 Å [InO₆ octahedron]. In2 has 6 O (2 at 2.17, 2 at 2.18 and 2 at 2.21 Å) [InO₆ octahedron, angles 86 to 94°]. O1 has 1 H at 1.01 Å and 2 In at 2.17 and 2.19 Å (In–O–In 133°). O2 has 1 H at 1.00 Å and 2 In at 2.18 and 2.21 Å (In–O–In 131°). H1 has 1 O at 1.00 Å, and faces 1 O at 1.82 Å (O–H···O 175°). H2 has 1 O at 1.01 Å, and faces 1 O at 1.67 Å (O–H···O 173°). The shortest In–In distance is 4.00 Å.", "Formation energy: −1.304 eV per atom, from tetragonal In (space group I4/mmm), O₂ molecules and H₂ molecules.", "Magnetism: no moments survive from a start with parallel spins.", "Band gap (rev-vdW-DF2): 2.80 eV, indirect, from the zone-boundary point k = (0, 1, 0.5) to Γ. The least direct gap is 2.90 eV, at Γ. Here k is in the reciprocal axes of the conventional cell."]}, "run_times": {"this_calculation": ["The learned potential PET-MAD, first guess at the structure, which DFT may not use (28 atoms): 15 s on 4 vCPUs (AMD EPYC).", "VASP, rev-vdW-DF2 single point, 2 runs (28 atoms): 90 s (3×3×3 k-mesh, spin-polarised, light settings) and 3.2 min (5×5×5 k-mesh) on 32 vCPUs (AMD EPYC).", "The learned potential PET-OMat, finite-difference Hessian to precondition DFT's relaxation (28 atoms): 10 s on 4 vCPUs (Intel Xeon).", "VASP, rev-vdW-DF2 relaxation (28 atoms, 3×3×3 k-mesh, 4 steps): 2.5 min on 32 vCPUs (AMD EPYC).", "VASP, rev-vdW-DF2 single point with band energies (28 atoms, 32 k-points, bands at 47 k-points): 5.3 min on 32 vCPUs (Intel Xeon).", "Together these used 6.7 vCPU-hours."]}}